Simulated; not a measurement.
{"formula": "CaZnF4", "space_group": "I4_1/a", "property": "point defect", "of": {"defect": "interstitial H"}, "method": {"name": "r²SCAN supercell at one k-point, searched from several starting structures in PBEsol, relaxed in VASP, given its energies by single points in our DFT code, corrected for its size, and set against HSE06's band edges", "program": "VASP 6.6.1 for the supercells' structures, with our DFT code for their energies, our DFT code for the band edges and the permittivity, and pydefect 0.10.1 for the correction", "known_error": "Hydrogen's levels were 0.07 eV from measured ones on average in eight semiconductors, though in wide gaps it came out deep where a shallow state is also seen; formation energies were 0.5 eV off for Schottky and Frenkel pairs, nearly all in halides, and a like calculation of neutral oxygen vacancies was 0.8 eV off. All those tests but the oxygen vacancies' had VASP's energies for the supercells, and not our DFT code's. The cells weren't relaxed again in our DFT code, which would usually change the energies only slightly."}, "notes": ["Charges from +1 to −1 were calculated, in a supercell of 60 atoms whose images lie 10.0 Å apart. There, at one mean-value k-point, away from Γ, VASP relaxed eleven defect structures with PBEsol, and then, with r²SCAN, the best at each charge that the defect held. A relaxation stops, often at its first step in the second functional, once it is predicted to gain under 4 meV more in the first or 8 meV in the second, and that gain is counted. One that runs out of steps may have up to 50 meV left. The size correction (after Kumagai and Oba) uses a static permittivity of 10.9 to 13.0 by axis.", "Only its likeliest places were calculated, so a lower one may have been missed. Only the nearest neighbours are listed, so longer bonds may be left out. HSE06 often makes so wide a gap too narrow, by a few tenths of an eV or, in the widest, by over 2 eV, so levels may lie further from one edge or both than is given, and one just inside the true gap may be missed. The edges' error also passes into the formation energies of charged states, and of those with a shallow or localised carrier.", "The remaining notes are on the crystal's structure and ground state.", "The gap of a halide in r²SCAN is typically 25 to 35% too narrow, by our tests."], "caution": "The crystal's structure or ground state is in some doubt; see the notes after the results.", "values": {"host_band_gap_eV": 7.75, "stable_charges": [1, -1], "transition_levels": [{"charges": "+1/-1", "above_valence_band_eV": 5.45, "below_conduction_band_eV": 2.3}], "formation_energy_with_fermi_level_at_valence_band_top_eV": {"+1": -3.4, "-1": 7.51}, "formation_energy_with_fermi_level_in_mid_gap_eV": 0.48, "growth_for_these_energies": {"favours_the_defect": "most", "chemical_potentials_from_elements_at_0_K_eV": {"H": -0.71}, "in_equilibrium_with": ["H₂ gas at 1000 K and 1 bar"]}}, "structure": {"origin_choice": 2, "cell": {"a": 5.256, "c": 10.988}, "sites": [["Ca", "4a", 0, 0.25, 0.125], ["Zn", "4b", 0, 0.25, 0.625], ["F", "16f", 0.1795, 0.0095, 0.2857]], "relaxed_in": "r²SCAN", "starting_structure": "a measured one from the Crystallography Open Database"}, "ground_state": {"method": "r²SCAN", "program": "our DFT code", "energy_above_hull_meV_per_atom": 13, "magnetic_order": "none"}, "notes_on_the_results": {"notes": ["Aligned by the mean electrostatic potential, HSE06's valence-band top lies 1.22 eV below r²SCAN's, and its conduction-band bottom 0.50 eV above r²SCAN's, whose gap is 6.03 eV with the supercell's settings. Unless it is said below, a deep level stays put while those edges move, so its depth changes by that edge's shift.", "The formation energies and levels are from single points in our DFT code with r²SCAN, at the same k-point, on the structures that VASP relaxed: the perfect cell's and the defect's at charges of +1, 0 and −1. The elements' energies are our DFT code's too, as the chemical potentials are. The structures, the spins and the orbitals that decide which states count are VASP's. So are r²SCAN's own gap and band edges above.", "The level (+1/−1) takes more than one electron at once (negative U), and there the charge 0 lies 1.41 eV higher.", "At a charge of +1, it has 2 F at 1.15 Å. At a charge of −1, it has 2 Zn at 1.67 to 1.71 Å, and 2 F atoms have moved 0.9 Å away from it.", "With the Fermi level at the valence-band top, the formation energy is 3.46 eV at a charge of 0. By these runs that charge is never stable.", "H₂ is taken as no richer than at 1000 K and 1 bar, and all else is at 0 K. Steam and hydrogen's other gaseous compounds are counted only as solids at 0 K, so in a crystal that hydrogen reduces easily the true formation energy is higher. With the Fermi level less than 3.40 eV above the valence-band top, or less than 0.25 eV below the conduction-band bottom, its energy is below zero, so it would form until it had pushed the Fermi level back.", "The remaining notes are on the crystal's structure and ground state.", "Learned potentials relaxed some other structures of this formula and put them higher, and DFT didn't calculate them, so one may still be lower."]}, "run_times": {"this_property": ["Our DFT code, r²SCAN single point, 5 runs: from 7 s (12 atoms, 75 k-points) to 62 s (61 atoms, 1 k-point, spin-polarised) on 4 vCPUs, summing to 2.9 min.", "Our DFT code, HSE06 single point (12 atoms, 32 k-points): 13 s on 16 vCPUs (AMD EPYC).", "Our DFT code, r²SCAN single point with band energies (12 atoms, 128 k-points, bands at 4 k-points): 6 s on 4 vCPUs (AMD EPYC).", "Our DFT code, r²SCAN DFPT Γ-point phonons, permittivity and Born charges with their ground state (12 atoms, 75 k-points, further k-points of its own for the field's response): 14 s on 16 vCPUs (AMD EPYC).", "pydefect, finite-size charge corrections, 11 runs: 2 to 3 s each on 4 vCPUs (Intel Xeon), summing to 25 s.", "Its runs, timed or not, include those on the perfect crystal, and any on an element, but not those behind its hull of competing phases."]}}